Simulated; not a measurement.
{"material": "amorphous Al₀.₅Hf₀.₅O₁.₅N₀.₁₇ on GaP", "family": "amorphous insulators on silicon, germanium and other cubic channels", "design": {"channel": "GaP", "host": "Hf", "guest": "Al", "share": 0.5, "nitrogen": 0.1}, "what": "band alignment of amorphous Al₀.₅Hf₀.₅O₁.₅N₀.₁₇ and GaP(001), as the mean of 10 stacks", "method": "A stack is periodic, with two abrupt interfaces on GaP(001), and has no native oxide, interlayer, hydrogen or fixed charge. Both of the channel's faces end in Ga. The insulator has just enough extra anions to take the electrons of the faces' cut bonds. The insulator was melted and quenched between the faces by the learned potential PET-MAD, with every mass set to 25 u, under restraints that keep the channel whole, its back bonds free of anions, the anions apart and the film unpolarised. Then r²SCAN relaxed it for up to about eight steps at one k-point, with the channel's inner planes held, and lined up the two sides by the potentials at their atoms. The insulator's edges are medians over 6 cells of the glass alone, which PET-MAD quenched and r²SCAN relaxed. They are from PBE0 with 1/ε∞ of exact exchange, in one snapshot of PET-MAD's zero-point and 300 K vibrations. The channel's edges are HSE06's at r²SCAN's lattice, with the valence edge raised as spin–orbit coupling raises r²SCAN's. The code is our DFT code, but for the channel's lattice and spin–orbit shift and the glass's ε∞, which are VASP's. The optical permittivity is from r²SCAN in VASP.", "check_against_measurements": {"summary": "This method failed its check, against internal photoemission from one group on 12 channels and photoemission from seven groups on silicon. Between channels, a change in the insulator's conduction edge over the channel's valence edge was 0.68 eV off (root mean square), where 0.5 was allowed and predicting no change gives 0.70. A change of insulator was 0.69 eV off for electrons, against 0.64, and 0.87 for holes, against 0.92. Without silica, both were about twice as far off as predicting no change. Against internal photoemission, the conduction edges of insulators other than silica lay 0.5 eV too low on silicon, on average, and 0.5 eV too high on germanium. Barriers for holes were 0.7 eV too high on average, and Al₂O₃'s and HfO₂'s on silicon 0.9 to 2.3 eV too high. Nine of the alloy channels weren't compared, SiGe among them. The channel's gap, which the barrier for electrons subtracts, is unchecked, as are the density, the permittivity and the bonds.", "properties": {}}, "caveats": ["The potential feels no long-range field, and it sets where the ions near the interface end up, and so the interface's dipole. Melting eight pairs again in r²SCAN moved their mean barriers by up to 0.7 eV, and the standard errors leave that out.", "A stack has a gap if r²SCAN gives it over 0.3 eV at its one k-point. The others are averaged in, and the mean is unsound if they are the majority.", "By our own rule, a cell is partly crystallised if its cations' strongest Bragg peak is over half a perfect crystal's. Glassy ones have 0.15 to 0.4 of it, and some lie between.", "The hybrid's gaps of these glasses can miss those of real films by about 2 eV either way. Silica's is 9.9 eV against a measured 8.9 (Afanas'ev and Stesmans, 2000)."], "against_photoemission": "This very pair wasn't compared. In the check's Al₂O₃ on GaP, the insulator's conduction edge over the channel's valence edge is 0.21 eV below one group's measured value, and the barrier for holes is 1.27 eV above what follows from that group's gap of the insulator. Nitrogen moves the valence edge, and this design may miss by another amount.", "percent_of_stacks_with_a_gap": 100.0, "channel_gap_ev": 2.237, "values": {"electron_barrier_ev": 1.646, "hole_barrier_ev": 1.864, "insulator_gap_ev": 5.747, "density_g_cm3": 6.534, "optical_permittivity": 3.666}, "standard_errors_of_sampling": {"electron_barrier_ev": 0.061, "hole_barrier_ev": 0.106, "insulator_gap_ev": 0.115, "density_g_cm3": 0.053, "optical_permittivity": 0.03}, "standard_deviation_between_stacks_ev": 0.166, "with_the_glass_edges_from": {"r2scan": {"electron_barrier_ev": 1.008, "hole_barrier_ev": 0.89}, "hse06": {"electron_barrier_ev": 1.325, "hole_barrier_ev": 1.537}, "dielectric_dependent_pbe0_at_rest": {"electron_barrier_ev": 1.763, "hole_barrier_ev": 2.049}}, "partly_crystallised_but_counted_with_the_rest": {"stacks": "0 of 10", "cells_of_the_glass": "0 of 6"}, "definitions": "The barrier for holes is the channel's valence edge less the insulator's, and that for electrons is the insulator's conduction edge less the channel's. By our own rule, the glass's valence edge passes over one filled level for every 20 anions, which in oxides usually puts it 0.2 to 0.7 eV under the highest, and with nitrogen can put it further. Its conduction edge passes over up to as many empty levels that are spread over fewer than ten atoms.", "run_times": ["r²SCAN and HSE06 on the channel's crystal in our DFT code (8 atoms): 15 s on 16 vCPUs (AMD EPYC).", "melt, quench and vibrations of the glass with PET-MAD, 6 runs (112 atoms): 1,191 to 1,265 s each on 4 vCPUs (Intel Xeon).", "r²SCAN relaxation of the glass in our DFT code, 6 runs (112 atoms): 150 to 450 s each on 16 vCPUs (AMD EPYC).", "levels of the glass in our DFT code, once with HSE06 and twice with dielectric-dependent PBE0, 6 runs (112 atoms): 351 to 1,227 s each on 16 vCPUs (AMD EPYC, Intel Xeon).", "melt and quench of the insulator on the channel with PET-MAD, 10 runs (227 atoms): 668 to 1,456 s each on 16 vCPUs (AMD EPYC, Intel Xeon).", "r²SCAN relaxation of the stack in our DFT code, 10 runs (227 atoms): 194 to 784 s each on 16 vCPUs (AMD EPYC, Intel Xeon)."]}